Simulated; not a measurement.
{"material": "amorphous B₈₀H₁₀O₅Si₅ at 2.341 g/cm³", "family": "covalent amorphous films", "design": {"base": "B", "second": "H", "second_percent": 10, "third": "Si", "third_percent": 5, "fourth": "O", "fourth_percent": 5, "packing": 99}, "nominal_atomic_percent": {"B": 80.0, "H": 10.0, "O": 5.0, "Si": 5.0}, "method": "One cell of this glass, which learned potentials quenched from the melt and DFT then relaxed. One cell's values scatter about the glass's. Springs hindered gas molecules from forming while it was hot, and O from bonding to C or H. The density is an input. So fast a quench leaves far more dangling bonds than a real film has, and the composition may really crystallise or unmix. VASP then calculated the cells in r²SCAN+rVV10 at one k-point, without spin. A cell counts as relaxed if no force is over 0.15 eV/Å. A learned potential proposes how the ions follow a strain or a field, and directions in which it slides are pinned. That can leave one cell's modulus a fifth too high. The moduli are Voigt's averages, an upper bound. Neighbours are counted within 0.4 Å of the sum of their covalent radii but not across four-membered rings, and their means are over the atoms other than hydrogen. The mean bond length averages each kind of bond's median, and leaves out bonds to hydrogen. The formation energy is from the elements' crystals and molecules, whose runs had their own cutoff and k-meshes, with no correction. The electrons' responses are plain r²SCAN's. The spectrum is of independent electrons on a finer mesh, with the empty bands raised by HSE06's shift. The index is at 633 nm, from ε∞ in a finite field, with that spectrum's dispersion. A defect's absorption can pull a cell's index below √ε∞.", "check_against_measurements": {"summary": "Against measurements on deposited films, at their measured densities, this method's mean error, and its root-mean-square error in a change, were: Young's modulus 15% high and 31% (9 cases, and 4 with no value); index 31% high and 76% (10 cases, and 7 with no value); dielectric constant κ 4% low and 23% (13 cases, and 1 with no value). Over amorphous materials of all sorts, they were 1% high and 2% for 50 bond lengths, and 1% high and 13% for 53 coordination numbers. The index did no better than predicting no change. No formation energy or thermal conductivity was compared.", "properties": {"Young's modulus": {"bar": "missed, with an error in a change of 31%, against a bar of 22% and 143% for predicting no change", "least_change_taken_as_resolved": "37%"}, "dielectric constant κ": {"bar": "missed, with an error in a change of 23%, against a bar of 15% and 40% for predicting no change", "least_change_taken_as_resolved": "27%"}, "mean bond length": {"bar": "missed, with an error in a change of 2.7% among films, against a bar of 2% and 22% for predicting no change", "least_change_taken_as_resolved": "4%"}, "mean coordination number": {"bar": "missed, with an error in a change of 13% (15% among films), against a bar of 10% and 69% for predicting no change", "least_change_taken_as_resolved": "17%"}}, "failed": {"refractive index": "an error in a change of 76%, against a bar of 3.5% and 18% for predicting no change"}}, "atoms_in_the_cell": {"B": 86, "H": 10, "O": 6, "Si": 6}, "density_g_per_cm3": 2.341, "youngs_modulus_gpa": 229.508, "mean_coordination": 5.449, "mean_bond_length_angstrom": 1.779, "formation_energy_ev_per_atom": 0.036, "pressure_gpa": 3.04, "bulk_modulus_gpa": 151.556, "shear_modulus_gpa": 91.979, "failures": [], "structure_from_the_learned_potential": {"cubic_cell_side_angstrom": 9.488, "positions_angstrom": {"B": [[9.139, 7.084, 3.597], [2.734, 5.105, 8.456], [7.942, 1.976, 3.627], [3.42, 1.239, 4.369], [3.33, 7.971, 5.244], [9.412, 2.343, 2.786], [0.965, 6.116, 4.104], [0.048, 8.789, 3.09], [3.894, 6.271, 5.259], [1.605, 4.015, 9.303], [5.13, 5.171, 4.775], [4.892, 3.249, 8.469], [5.594, 1.858, 2.44], [4.366, 8.459, 2.66], [9.038, 5.145, 3.547], [7.553, 1.635, 8.148], [2.133, 3.52, 7.717], [2.249, 6.657, 5.328], [2.135, 2.58, 1.012], [2.815, 0.157, 5.546], [0.162, 4.907, 5.147], [5.77, 1.514, 0.826], [0.718, 6.469, 5.817], [4.232, 3.059, 2.16], [3.942, 4.204, 5.735], [9.21, 1.412, 1.157], [2.865, 2.772, 3.82], [5.097, 9.159, 7.143], [5.695, 2.448, 6.073], [7.734, 6.19, 2.737], [5.436, 0.127, 1.774], [4.362, 4.721, 1.814], [4.571, 2.351, 3.676], [6.448, 2.61, 9.215], [4.508, 5.897, 3.305], [1.585, 4.28, 1.536], [8.183, 2.24, 0.084], [8.909, 5.556, 6.581], [5.845, 0.715, 5.977], [8.664, 6.622, 0.996], [6.518, 7.373, 6.045], [7.396, 7.202, 4.387], [9.226, 7.297, 7.073], [7.653, 0.357, 6.985], [2.056, 9.301, 1.094], [1.931, 2.201, 8.716], [7.553, 6.525, 7.215], [7.183, 1.844, 6.359], [7.695, 8.186, 7.065], [2.931, 5.032, 0.699], [6.499, 7.407, 2.962], [6.93, 8.85, 2.041], [6.906, 5.852, 5.43], [7.069, 7.135, 1.321], [6.442, 2.977, 7.545], [7.267, 3.018, 4.998], [8.465, 2.982, 1.64], [4.353, 4.823, 9.152], [8.107, 0.302, 3.318], [3.546, 2.264, 7.802], [5.368, 6.083, 6.265], [6.467, 2.965, 3.467], [1.257, 1.37, 1.971], [4.781, 7.659, 6.133], [3.81, 8.718, 0.961], [8.005, 4.584, 5.129], [1.268, 1.149, 0.254], [4.055, 1.037, 6.561], [3.512, 8.72, 6.855], [2.752, 8.198, 2.278], [4.83, 0.539, 3.574], [6.91, 8.789, 3.95], [7.454, 3.738, 0.581], [1.585, 2.955, 2.702], [8.524, 9.476, 1.695], [5.414, 3.447, 4.788], [8.941, 8.812, 6.13], [8.561, 8.549, 4.483], [4.847, 0.31, 0.088], [4.214, 1.913, 9.394], [0.171, 4.049, 2.441], [1.617, 9.351, 2.86], [3.17, 9.098, 3.834], [7.872, 8.436, 0.501], [7.172, 9.126, 8.533], [3.765, 4.055, 7.427]], "H": [[7.102, 6.058, 8.203], [5.303, 5.515, 7.28], [6.149, 6.66, 0.731], [9.16, 4.838, 7.524], [4.0, 7.711, 0.339], [2.319, 6.106, 7.971], [2.783, 8.387, 7.738], [5.107, 5.729, 9.074], [0.364, 7.369, 8.092], [7.007, 4.008, 7.447]], "O": [[5.851, 0.108, 4.562], [3.524, 2.344, 1.126], [5.077, 7.235, 2.979], [5.642, 9.136, 8.49], [0.628, 2.04, 5.722], [2.799, 3.648, 5.015]], "Si": [[0.942, 0.505, 6.049], [0.412, 8.117, 1.167], [6.504, 4.52, 2.174], [1.285, 3.531, 5.927], [2.519, 6.112, 2.573], [9.204, 4.769, 0.368]]}}, "structure_relaxed_by_dft": {"cubic_cell_side_angstrom": 9.488, "positions_angstrom": {"B": [[9.146, 7.088, 3.379], [2.757, 5.049, 8.397], [8.017, 1.986, 3.726], [3.336, 1.213, 4.273], [3.334, 7.977, 5.239], [9.414, 2.445, 2.806], [0.941, 6.176, 4.146], [0.08, 8.879, 3.122], [3.835, 6.286, 5.365], [1.605, 4.014, 9.274], [5.087, 5.211, 4.734], [4.912, 3.18, 8.408], [5.582, 1.859, 2.421], [4.357, 8.475, 2.649], [9.099, 5.19, 3.619], [7.558, 1.566, 8.166], [2.152, 3.504, 7.691], [2.231, 6.681, 5.345], [2.108, 2.632, 1.005], [2.834, 0.134, 5.537], [0.185, 4.963, 5.209], [5.741, 1.529, 0.8], [0.781, 6.528, 5.963], [4.218, 3.054, 2.164], [3.999, 4.135, 5.7], [9.199, 1.505, 1.211], [2.9, 2.82, 3.754], [5.131, 9.135, 7.157], [5.717, 2.465, 6.112], [7.668, 6.201, 2.649], [5.445, 0.147, 1.769], [4.359, 4.708, 1.823], [4.583, 2.328, 3.663], [6.48, 2.609, 9.216], [4.542, 5.856, 3.208], [1.628, 4.41, 1.525], [8.143, 2.216, 0.11], [8.99, 5.545, 6.673], [5.866, 0.718, 6.002], [8.648, 6.648, 1.086], [6.482, 7.327, 6.092], [7.392, 7.168, 4.301], [9.197, 7.283, 7.143], [7.554, 0.323, 6.969], [2.032, 9.29, 1.07], [1.863, 2.232, 8.736], [7.596, 6.452, 7.242], [7.22, 1.839, 6.368], [7.659, 8.134, 7.076], [3.073, 4.912, 0.658], [6.482, 7.426, 2.923], [6.929, 8.88, 2.029], [6.745, 5.86, 5.278], [7.014, 7.177, 1.273], [6.472, 2.946, 7.557], [7.269, 3.064, 5.049], [8.558, 3.1, 1.547], [4.396, 4.796, 8.969], [8.111, 0.318, 3.364], [3.52, 2.225, 7.778], [5.339, 6.039, 6.269], [6.453, 2.929, 3.497], [1.225, 1.421, 1.994], [4.736, 7.628, 6.155], [3.76, 8.701, 0.934], [7.985, 4.661, 5.215], [1.265, 1.161, 0.289], [4.02, 0.993, 6.596], [3.521, 8.735, 6.87], [2.727, 8.215, 2.288], [4.825, 0.517, 3.543], [6.915, 8.791, 3.927], [7.439, 3.746, 0.59], [1.584, 3.022, 2.685], [8.512, 0.061, 1.706], [5.407, 3.414, 4.794], [8.951, 8.721, 6.119], [8.559, 8.482, 4.466], [4.832, 0.29, 0.105], [4.189, 1.877, 9.367], [0.201, 4.127, 2.46], [1.662, 9.458, 2.896], [3.202, 9.068, 3.82], [7.862, 8.47, 0.522], [7.178, 9.076, 8.522], [3.786, 4.023, 7.38]], "H": [[7.097, 5.954, 8.192], [5.388, 5.375, 7.216], [6.096, 6.706, 0.69], [9.294, 4.823, 7.598], [3.979, 7.668, 0.356], [2.278, 6.089, 8.059], [2.762, 8.406, 7.733], [5.135, 5.714, 8.977], [0.3, 7.41, 8.185], [7.062, 3.973, 7.482]], "O": [[5.838, 0.097, 4.562], [3.487, 2.328, 1.114], [5.063, 7.229, 2.951], [5.631, 9.07, 8.521], [0.652, 2.021, 5.702], [2.809, 3.66, 4.979]], "Si": [[0.936, 0.456, 5.975], [0.394, 8.161, 1.201], [6.539, 4.49, 2.22], [1.307, 3.519, 5.893], [2.461, 6.18, 2.787], [9.243, 4.837, 0.391]]}}, "run_times": ["melt and quenches on learned NEPs in LAMMPS, and an anneal on PET-MAD-S 1.6, 6 runs (106 to 108 atoms): 3,624 to 3,923 s each on 4 vCPUs (Intel Xeon).", "r²SCAN+rVV10 relaxation in VASP, 6 runs (106 to 108 atoms): 514 to 1,170 s each on 16 vCPUs (AMD EPYC).", "r²SCAN response to a field in VASP, 3 runs (106 to 108 atoms): 704 to 1,483 s each on 16 vCPUs (AMD EPYC).", "a step, with no result: 3,328 s on 16 vCPUs (AMD EPYC).", "r²SCAN+rVV10 force constants in VASP, 2 runs (106 atoms): 387 to 483 s each on 16 vCPUs (AMD EPYC).", "r²SCAN+rVV10 elastic constants in VASP, 6 runs (106 to 108 atoms): 645 to 1,494 s each on 16 vCPUs (AMD EPYC, Intel Xeon).", "HSE06 levels in VASP, 4 runs (106 to 108 atoms): 48 to 61 s each on 16 vCPUs (AMD EPYC, Intel Xeon).", "r²SCAN optical spectrum in VASP, 4 runs (106 to 108 atoms): 195 to 257 s each on 16 vCPUs (AMD EPYC).", "r²SCAN+rVV10 force constants in VASP, with no result: 340 s on 16 vCPUs (Intel Xeon).", "r²SCAN response to a field in VASP, with no result: 2,775 s on 16 vCPUs (AMD EPYC)."]}